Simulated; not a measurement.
{"step": "Si–Si + H₂ → Si–H + H–Si", "site": "a vacancy of O", "place": "3.1 Å into the amorphous SiO₂ from interface 1, the Si face, (0001), of 4H-SiC under SiO₂", "stack": "SiO₂ on the polar faces of 4H-SiC", "series": ["the reactions of one O vacancy (at O278, a vacancy of O) in a stack of SiO₂ on the polar faces of 4H-SiC, by the reagent", "the step Si–Si + H₂ → Si–H + H–Si, at the O vacancy of amorphous SiO₂ in a stack of SiO₂ on the polar faces of 4H-SiC, by its depth at interface 1, the Si face, (0001), of 4H-SiC under SiO₂"], "model": "The clean cell has 282 atoms and is 11.1 × 11.1 Å in the plane. It repeats 15 Å of 4H-SiC and 11 Å of amorphous SiO₂, with no vacuum. In the plane the 4H-SiC has r²SCAN's lattice constant (a = 3.078 Å). The film is one small, fully bonded network of about 2.2 g/cm³, which stands in for the glass. Interface 1 has 11 Si–O bonds to the film, with one C adatom on three Si. Interface 2 has eight C–Si and three C–O bonds to the film. The cell is one of 48 networks that were annealed by switching bonds under a model of springs, with eight H atoms on chosen sorts of site. The learned potential PET-MAD relaxed the lowest, and r²SCAN chose among eight for a low energy, a clean gap, a small field in the channel and a usual density. The cell was aged until 47 anneals and pushes with PET-MAD proposed nothing that r²SCAN put 0.01 eV lower. r²SCAN then relaxed its atoms and its period. A real interface has many local structures, and this is only one.", "method": "Plane-wave PAW DFT in our DFT code, with waves that fade out about a cutoff of 510 eV and end at 561, the one k-point (¼, ¼, ¼) and 0.01 eV of Gaussian smearing. A model of springs sketched routes for this step, with its possible partners and the sides from which they meet. A learned potential followed those, and proposed 2 routes. The meta-GGA r²SCAN took a single point at each one's top, and relaxed the ends of each, with all atoms free in a fixed lattice. It ran a climbing-image nudged elastic band of five inner images on 2 of them, and the one with about the lowest top is given, with a preference for the named bonds and for low ends. That path dipped under an end, so it was run again from the dip. The screened hybrid HSE06 then relaxed that route's ends and band again. The values in the double range-separated hybrid HISS are single points on HSE06's structures. The values in r²SCAN+rVV10 and the GGA RPBE are single points on r²SCAN's structures. The periodic images of each stage's fitted dipole are removed by this study's own model of layered dielectrics. Every functional's start, top and end were solved with a search for lower electronic states. This is one step at one site of one model, and another mechanism can be lower. The energies have no vibrations, tunnelling or temperature.", "known_errors": "Against 10 measured activation energies of H₂'s reaction with dangling bonds and of the H's loss, with zero-point terms, HSE06 was 0.35 eV off on average (16% of their size). That missed our marks, but beat predicting no change between like cases. The others' mean misses were: HISS 0.36 eV (17%), r²SCAN 0.39 eV (18%). At the Si and Ge of a channel, its barriers counted from H₂ in the gas were on average 0.33 eV too low (21%), and its energies to free an H atom 0.48 eV too high (18%). Some of the measured barriers count from H₂ dissolved in the oxide, which could move that first error by 0.1 eV (6%) either way. Those are all in Si, SiGe, SiC or SiO₂, and no other material's, passivant's or step's energy was checked. In 162 cases drawn at random, a wider search from another seed found a top over 0.1 eV lower in r²SCAN for 11, by up to 1.05 eV (65% of its barrier). In 124 cases, VASP's r²SCAN barrier on the same structures differed by 0.01 eV on average (0.9%). A site alone was relaxed once from the clean stack's structure, with no search for lower forms. ", "conventions": "The reaction energy is the end's less the start's. Each is this route's own local minimum, with the reactants or the products side by side, and their lowest form can lie well under it. Atoms keep their numbers in the clean stack, but for added ones and the site's own H, which follow those, and z runs across the layers. Each near atom is given in one periodic image, so a bond may cross the cell's edge. An IAO charge is an atom's charge in our DFT code's intrinsic atomic orbitals.", "bonds_in_HSE06": {"broken": ["Si200–Si215", "H283–H284"], "formed": ["Si200–H284", "Si215–H283"]}, "barrier_eV": {"HSE06": 1.74, "HISS": 1.93, "r²SCAN": 1.64, "r²SCAN+rVV10": 1.63, "RPBE": 1.52}, "reverse_barrier_eV": {"HSE06": 2.55, "HISS": 2.81, "r²SCAN": 2.49, "r²SCAN+rVV10": 2.47, "RPBE": 2.31}, "reaction_energy_eV": {"HSE06": -0.81, "HISS": -0.89, "r²SCAN": -0.85, "r²SCAN+rVV10": -0.83, "RPBE": -0.79}, "eV over the neutral site alone and H₂ in the gas": {"start": {"HSE06": 0.68, "HISS": 0.64, "r²SCAN": 0.64, "r²SCAN+rVV10": 0.54, "RPBE": 0.97}, "top": {"HSE06": 2.42, "HISS": 2.56, "r²SCAN": 2.28, "r²SCAN+rVV10": 2.17, "RPBE": 2.5}, "end": {"HSE06": -0.13, "HISS": -0.25, "r²SCAN": -0.21, "r²SCAN+rVV10": -0.3, "RPBE": 0.19}}, "agreement_of_the_functionals": {"spread_of_the_barrier": "0.41 eV, or 24% of HSE06's barrier", "all_give_the_reaction_energy_one_sign": true}, "paths": {"HSE06": {"distance_along_it_angstrom": [0.0, 1.0, 2.07, 3.23, 4.29, 5.36, 6.63], "uncorrected_energy_eV": [0.0, 0.19, 1.74, -0.02, -0.47, -0.65, -0.81], "lengths_angstrom": {"Si200–Si215": [2.42, 2.46, 2.78, 3.37, 3.71, 3.74, 3.47], "Si200–H284": [2.49, 2.34, 1.73, 1.48, 1.46, 1.46, 1.46], "Si215–H283": [2.76, 2.35, 1.82, 1.43, 1.42, 1.43, 1.45], "H283–H284": [0.75, 0.75, 1.1, 1.74, 1.72, 1.87, 2.1]}}, "r²SCAN": {"distance_along_it_angstrom": [0.0, 1.04, 2.06, 3.21, 4.54, 5.54, 6.65], "uncorrected_energy_eV": [0.0, 0.2, 1.64, -0.05, -0.52, -0.7, -0.85], "lengths_angstrom": {"Si200–Si215": [2.42, 2.47, 2.78, 3.36, 3.74, 3.71, 3.46], "Si200–H284": [2.49, 2.38, 1.76, 1.48, 1.45, 1.46, 1.46], "Si215–H283": [2.78, 2.33, 1.83, 1.43, 1.43, 1.43, 1.45], "H283–H284": [0.75, 0.75, 1.11, 1.72, 1.77, 1.91, 2.13]}}}, "hydrogen's_vibrations_in_r²SCAN": {"moving_atoms_with_all_others_held": ["H283", "H284"], "harmonic_modes_per_cm": {"start": [343, 415, 450, 669, 788, 4285], "top": ["1187i", 733, 915, 1085, 1474, 2000], "end": [775, 817, 889, 1102, 2292, 2391], "H₂ in the gas": [4437]}, "zero_point_energy_to_add_eV": {"barrier": {"H": -0.046, "D": -0.033}, "top_over_H₂_in_the_gas": {"H": 0.11, "D": 0.08}, "reverse_barrier": {"H": -0.128, "D": -0.09}, "reaction_energy": {"H": 0.082, "D": 0.058}}}, "rates": {"about": "Estimates as (kT/h) exp(−barrier/kT), with any zero-point term above, and with no entropy or tunnelling. They are for atoms that already lie as at that end, so the supply of a reactant isn't in them. A barrier under 0.15 eV has none, nor has a path with no top between its ends, or an end that is held or that lies over a dip. The isotope ratio is from the harmonic partition functions of the modes above. An error of 0.1 eV is a factor of 18 at 125 °C, and of 6 at 400 °C.", "forward at 125 °C": {"log10_per_second": {"HSE06": -8.5, "HISS": -10.9, "r²SCAN": -7.3, "r²SCAN+rVV10": -7.1, "RPBE": -5.7}, "spread_in_decades": 5.2, "rate_over_that_with_D_for_every_moving_H": 2.4}, "forward at 400 °C": {"log10_per_second": {"HSE06": 0.5, "HISS": -1.0, "r²SCAN": 1.2, "r²SCAN+rVV10": 1.3, "RPBE": 2.1}, "spread_in_decades": 3.1, "rate_over_that_with_D_for_every_moving_H": 2.1}, "reverse at 125 °C": {"log10_per_second": {"HSE06": -17.7, "HISS": -21.0, "r²SCAN": -17.0, "r²SCAN+rVV10": -16.7, "RPBE": -14.7}, "spread_in_decades": 6.3, "rate_over_that_with_D_for_every_moving_H": 3.1}, "reverse at 400 °C": {"log10_per_second": {"HSE06": -5.0, "HISS": -6.9, "r²SCAN": -4.5, "r²SCAN+rVV10": -4.4, "RPBE": -3.2}, "spread_in_decades": 3.7, "rate_over_that_with_D_for_every_moving_H": 2.1}}, "electrons_in_HSE06": {"gap of 4H-SiC, eV": 3.13, "start": {"iao_charges": {"H283": 0.04, "H284": 0.0, "Si215": 1.38, "Si200": 1.35}, "localised orbitals over the valence edge of 4H-SiC": [{"eV": -1.33, "spin": "both", "filling": 1.0, "largest_shares": {"Si215": 0.12, "Si200": 0.12, "O190": 0.06, "O232": 0.05}}]}, "top": {"iao_charges": {"H283": 0.02, "H284": -0.22, "Si215": 1.41, "Si200": 1.53}, "localised orbitals over the valence edge of 4H-SiC": [{"eV": 0.29, "spin": "both", "filling": 1.0, "largest_shares": {"H284": 0.28, "Si215": 0.15, "H283": 0.14, "Si200": 0.05}}]}, "end": {"iao_charges": {"H283": -0.19, "H284": -0.2, "Si215": 1.58, "Si200": 1.54}}}, "ends_in_HSE06": {"start": [{"atom": "H283", "bonds_angstrom": {"H284": 0.748}}, {"atom": "H284", "bonds_angstrom": {"H283": 0.748}}, {"atom": "Si215", "bonds_angstrom": {"O253": 1.63, "O232": 1.639, "O250": 1.64, "Si200": 2.424}, "bond_angles_degrees": [102.9, 103.8, 107.4, 108.2, 110.9, 123.1]}, {"atom": "Si200", "bonds_angstrom": {"O190": 1.621, "O227": 1.623, "O244": 1.659, "Si215": 2.424}, "bond_angles_degrees": [95.4, 103.6, 107.8, 110.0, 114.1, 123.4]}], "end": [{"atom": "H283", "bonds_angstrom": {"Si215": 1.447}}, {"atom": "H284", "bonds_angstrom": {"Si200": 1.461}}, {"atom": "Si215", "bonds_angstrom": {"H283": 1.447, "O253": 1.605, "O250": 1.612, "O232": 1.633}, "bond_angles_degrees": [102.0, 108.4, 108.6, 109.5, 111.8, 116.2]}, {"atom": "Si200", "bonds_angstrom": {"H284": 1.461, "O190": 1.601, "O244": 1.633, "O227": 1.634}, "bond_angles_degrees": [101.5, 105.0, 110.6, 110.7, 113.9, 115.5]}]}, "near_atoms_in_HSE06_angstrom": {"start": {"H284": [-0.04, -0.13, -0.62], "H283": [0.12, -0.86, -0.65], "Si200": [-0.3, -0.47, 1.83], "H191": [1.67, -0.77, 0.75], "H182": [0.18, 2.1, -0.35], "O244": [-0.14, 1.18, 1.89], "O190": [1.15, -1.1, 1.49], "C181": [0.19, 2.06, -1.43], "Si175": [-0.17, 0.51, -2.69], "Si215": [-2.15, -1.6, 0.74], "O253": [-2.25, -1.8, -0.87], "O279": [2.95, -0.75, -0.87], "O234": [0.64, -3.0, -0.97], "O227": [-0.62, -1.05, 3.32], "O230": [-3.0, 1.25, -0.93], "C159": [1.05, -0.94, -3.12], "C157": [-1.9, -0.2, -3.15], "Si180": [0.63, -2.71, -2.61], "O224": [-2.35, 2.89, 1.16], "Si203": [0.02, 2.5, 2.84], "O232": [-3.55, -0.89, 1.23], "Si169": [-2.32, -1.93, -2.5], "O250": [-2.04, -3.13, 1.32], "O274": [-3.17, 1.12, 2.96], "Si188": [-2.76, 2.65, 2.76], "O229": [0.62, -4.64, 1.15], "Si199": [-4.02, -0.19, 2.62], "Si192": [0.04, -1.37, 4.74], "O272": [-3.65, -1.25, 3.77], "Si218": [-2.54, -4.45, 2.11]}, "top, those over 0.1 Å from the start": {"H284": [0.0, 0.0, 0.0], "H283": [-0.87, -0.57, 0.37], "Si200": [-0.02, -0.36, 1.7], "H191": [1.8, -0.96, 0.66], "O244": [0.06, 1.26, 1.94], "O190": [1.34, -1.18, 1.48], "Si215": [-2.25, -1.7, 0.72], "O253": [-2.34, -1.89, -0.9], "O227": [-0.53, -0.98, 3.14], "Si203": [0.09, 2.57, 2.9], "Si192": [0.03, -1.3, 4.62]}, "end, those over 0.1 Å from the start": {"H284": [-1.07, 0.29, 0.97], "H283": [-1.12, -1.81, 1.17], "Si200": [0.1, 0.07, 1.81], "H191": [1.73, -0.61, 0.38], "O244": [0.64, 1.6, 2.02], "O190": [1.24, -0.85, 1.18], "Si215": [-2.47, -1.95, 0.65], "O253": [-2.4, -1.94, -0.95], "O227": [-0.32, -0.68, 3.2], "O224": [-2.26, 2.78, 1.13], "Si203": [0.32, 2.81, 3.03], "O232": [-3.55, -0.83, 1.14], "Si169": [-2.37, -2.0, -2.57], "O250": [-2.86, -3.43, 1.16], "O274": [-3.04, 1.03, 2.97], "Si188": [-2.59, 2.56, 2.74], "O229": [0.53, -4.47, 1.15], "Si192": [0.12, -1.09, 4.7], "O272": [-3.52, -1.42, 3.59], "Si218": [-2.83, -4.7, 2.15]}}, "other_routes_in_r²SCAN": ["Its top lies 0.54 eV under the given one's, and in it Si175–C181 also breaks, Si175–H284 also forms, Si215–H283 also forms and Si215–H284 doesn't change as named."], "run_times": ["r²SCAN relaxation in our DFT code (282 atoms): 48 s on 16 vCPUs (AMD EPYC).", "r²SCAN single point with a search for lower states in our DFT code, 5 runs (281 to 283 atoms): 100 to 304 s each on 16 vCPUs (AMD EPYC, AMD EPYC 9755, Intel Xeon).", "sketches of the reaction's routes from a model of springs: 4 s on 2 vCPUs (AMD EPYC).", "searches for saddles and their ends with a learned potential, and not DFT (283 atoms): 38 s on one shared H100.", "r²SCAN single point in our DFT code, 2 runs (283 atoms): 36 to 41 s each on 16 vCPUs (AMD EPYC, Intel Xeon).", "r²SCAN relaxation of a reaction's end in our DFT code, 7 runs (281 to 283 atoms): 77 to 266 s each on 16 vCPUs (AMD EPYC, Intel Xeon).", "r²SCAN elastic band in our DFT code, 3 runs (283 atoms): 740 to 2,402 s each on 16 vCPUs (AMD EPYC, Intel Xeon).", "HSE06 relaxation in our DFT code (282 atoms): 221 s on 16 vCPUs (AMD EPYC).", "HSE06 single point with a search for lower states in our DFT code (282 atoms): 29 s on one H200.", "HSE06 relaxation of a reaction's end in our DFT code (283 atoms): 527 s on 16 vCPUs (Intel Xeon).", "HSE06 relaxation of a reaction's end in our DFT code, 2 runs (281 to 283 atoms): 13 to 15 s each on one H100.", "HSE06 elastic band in our DFT code (283 atoms): 105 s on one H100.", "HSE06 single point with a search for lower states in our DFT code, 4 runs (281 to 283 atoms): 30 to 31 s each on one H100.", "HISS single point with a search for lower states in our DFT code, 4 runs (281 to 283 atoms): 45 to 46 s each on one H100.", "HISS single point with a search for lower states in our DFT code (282 atoms): 53 s on one H200.", "RPBE single point with a search for lower states in our DFT code, 5 runs (281 to 283 atoms): 92 to 205 s each on 16 vCPUs (AMD EPYC, Intel Xeon).", "r²SCAN+rVV10 single point with a search for lower states in our DFT code, 5 runs (281 to 283 atoms): 80 to 288 s each on 16 vCPUs (AMD EPYC, AMD EPYC 9R45, Intel Xeon).", "r²SCAN displacements of hydrogen in our DFT code, 3 runs (283 atoms): 224 to 456 s each on 16 vCPUs (AMD EPYC, Intel Xeon, Intel Xeon 6975P-C)."]}